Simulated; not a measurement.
{"material": "amorphous Hf₀.₇Ca₀.₃O₁.₇ on GaN", "family": "amorphous insulators on GaN and silicon carbide", "design": {"channel": "GaN", "host": "Hf", "guest": "Ca", "share": 0.3, "nitrogen": 0}, "what": "one periodic stack of amorphous Hf₀.₇Ca₀.₃O₁.₇ and GaN(0001), with two interfaces", "formula": "Ca12Ga120Hf28H18N120O77", "method": "Quenched from the melt with the learned potential PET-MAD, and partly relaxed in r²SCAN with the channel's inner planes held. The barriers use this stack's line-up, HSE06 edges for the channel, and dielectric-dependent PBE0 edges for the vibrating glass. The channel is two mirrored halves, whose backs are capped with hydrogen and face each other across a gap.", "check_against_measurements": {"summary": "Barriers for holes were compared with 18 photoemission values from three groups, mostly of simple oxides on GaN. A change of insulator within one group's values was 0.63 eV off, against 1.03 eV for predicting no change, but among the metal oxides alone it was hardly better than predicting no change. Barriers for electrons failed the same check (1.6 eV off, no better than no change), and oxynitrides, the interface's own dipole and the other properties are unchecked.", "properties": {"barrier for holes": {"bar": "missed, with an error in a change of 0.63 eV, where 0.5 was allowed and predicting no change gives 1.03", "least_change_taken_as_resolved": "0.65 eV"}}, "failed": {"barrier for electrons": "an error in a change of 1.63 eV, against a bar of 0.50 and 1.60 for predicting no change"}}, "known_limit": "Against 12 measured cases on GaN and SiC, ten of this method's conduction edges were within about 0.8 eV, as often high as low. MgO's was about 3 eV too low, and that of an oxide of Al and Ti 1.5 eV too high. So a change in the barrier for electrons between insulators was no better than predicting none.", "caveats": ["By our own rule, a cell is partly crystallised if its cations' strongest Bragg peak is over half a perfect crystal's. Glassy ones have 0.15 to 0.4 of it, and some lie between.", "The hybrid's gaps of these glasses can miss those of real films by about 2 eV either way. Silica's is 9.9 eV against a measured 8.9 (Afanas'ev and Stesmans, 2000), and MgO's barriers on GaN are 2.3 eV for holes and 0.1 for electrons, against a measured 1.2 and 2.8 (Supardan and colleagues, 2019)."], "against_photoemission": "This very pair wasn't compared. In the check's HfO₂ on GaN, the barrier for holes is 0.31 eV above the median of 2 series of measurements (whose values span 1.3 eV). This design may miss by another amount.", "quench_ps": 13.8, "partly_crystallised": false, "strongest_bragg_peak_of_the_cations": 0.327, "barriers_ev": {"electrons": 2.27, "holes": 0.89}, "r2scan_gap_at_one_k_point_ev": 2.202, "largest_force_left_ev_angstrom": 0.163, "structure_from_learned_potential": {"lattice_angstrom": [[9.567, 5.524, 0.0], [-9.567, 5.524, 0.0], [0.0, 0.0, 46.475]], "sites_fractional": [["Ga", 0.0095, 0.4993, 0.6045], ["Ga", 0.1711, 0.8304, 0.6045], ["Ga", 0.0041, 0.998, 0.6036], ["Ga", 0.1708, 0.3314, 0.6027], ["Ga", 0.337, 0.664, 0.6026], ["Ga", 0.3352, 0.1609, 0.6047], ["Ga", 0.505, 0.4922, 0.6045], ["Ga", 0.6703, 0.8309, 0.603], ["Ga", 0.5012, 0.9959, 0.6019], ["Ga", 0.6648, 0.3162, 0.6058], ["Ga", 0.8361, 0.6679, 0.6046], ["Ga", 0.8388, 0.164, 0.6026], ["N", 0.1707, 0.6653, 0.5895], ["N", 0.335, 0.9968, 0.5895], ["N", 0.1697, 0.1641, 0.59], ["N", 0.3389, 0.4973, 0.5901], ["N", 0.5032, 0.8296, 0.5894], ["N", 0.5043, 0.3257, 0.5905], ["N", 0.6679, 0.6619, 0.59], ["N", 0.8377, 0.997, 0.5895], ["N", 0.6705, 0.1593, 0.5889], ["N", 0.8342, 0.4945, 0.5932], ["N", 0.0046, 0.8315, 0.5904], ["N", 0.0037, 0.3317, 0.5896], ["Ga", 0.167, 0.6667, 0.5478], ["Ga", 0.3331, 0.9997, 0.5478], ["Ga", 0.1671, 0.1661, 0.5479], ["Ga", 0.3345, 0.4998, 0.5479], ["Ga", 0.5006, 0.8328, 0.5475], ["Ga", 0.5007, 0.3321, 0.5484], ["Ga", 0.6666, 0.6656, 0.5481], ["Ga", 0.834, 0.9996, 0.5477], ["Ga", 0.6672, 0.1662, 0.5475], ["Ga", 0.8331, 0.4989, 0.5493], ["Ga", 0.0007, 0.833, 0.5482], ["Ga", 0.0005, 0.3334, 0.5477], ["N", 0.0, 0.5, 0.5341], ["N", 0.1667, 0.8333, 0.5341], ["N", 0.0, 0.0, 0.5341], ["N", 0.1667, 0.3333, 0.5341], ["N", 0.3333, 0.6667, 0.5341], ["N", 0.3333, 0.1667, 0.5341], ["N", 0.5, 0.5, 0.5341], ["N", 0.6667, 0.8333, 0.5341], ["N", 0.5, 0.0, 0.5341], ["N", 0.6667, 0.3333, 0.5341], ["N", 0.8333, 0.6667, 0.5341], ["N", 0.8333, 0.1667, 0.5341], ["Ga", 0.0, 0.5, 0.4919], ["Ga", 0.1667, 0.8333, 0.4919], ["Ga", 0.0, 0.0, 0.4919], ["Ga", 0.1667, 0.3333, 0.4919], ["Ga", 0.3333, 0.6667, 0.4919], ["Ga", 0.3333, 0.1667, 0.4919], ["Ga", 0.5, 0.5, 0.4919], ["Ga", 0.6667, 0.8333, 0.4919], ["Ga", 0.5, 0.0, 0.4919], ["Ga", 0.6667, 0.3333, 0.4919], ["Ga", 0.8333, 0.6667, 0.4919], ["Ga", 0.8333, 0.1667, 0.4919], ["N", 0.1667, 0.6667, 0.4782], ["N", 0.3333, 1.0, 0.4782], ["N", 0.1667, 0.1667, 0.4782], ["N", 0.3333, 0.5, 0.4782], ["N", 0.5, 0.8333, 0.4782], ["N", 0.5, 0.3333, 0.4782], ["N", 0.6667, 0.6667, 0.4782], ["N", 0.8333, 1.0, 0.4782], ["N", 0.6667, 0.1667, 0.4782], ["N", 0.8333, 0.5, 0.4782], ["N", 0.0, 0.8333, 0.4782], ["N", 1.0, 0.3333, 0.4782], ["Ga", 0.1667, 0.6667, 0.4361], ["Ga", 0.3333, 1.0, 0.4361], ["Ga", 0.1667, 0.1667, 0.4361], ["Ga", 0.3333, 0.5, 0.4361], ["Ga", 0.5, 0.8333, 0.4361], ["Ga", 0.5, 0.3333, 0.4361], ["Ga", 0.6667, 0.6667, 0.4361], ["Ga", 0.8333, 1.0, 0.4361], ["Ga", 0.6667, 0.1667, 0.4361], ["Ga", 0.8333, 0.5, 0.4361], ["Ga", 0.0, 0.8333, 0.4361], ["Ga", 1.0, 0.3333, 0.4361], ["N", 0.0, 0.5, 0.4223], ["N", 0.1667, 0.8333, 0.4223], ["N", 0.0, 0.0, 0.4223], ["N", 0.1667, 0.3333, 0.4223], ["N", 0.3333, 0.6667, 0.4223], ["N", 0.3333, 0.1667, 0.4223], ["N", 0.5, 0.5, 0.4223], ["N", 0.6667, 0.8333, 0.4223], ["N", 0.5, 0.0, 0.4223], ["N", 0.6667, 0.3333, 0.4223], ["N", 0.8333, 0.6667, 0.4223], ["N", 0.8333, 0.1667, 0.4223], ["Ga", 0.0, 0.5, 0.3802], ["Ga", 0.1667, 0.8333, 0.3802], ["Ga", 0.0, 0.0, 0.3802], ["Ga", 0.1667, 0.3333, 0.3802], ["Ga", 0.3333, 0.6667, 0.3802], ["Ga", 0.3333, 0.1667, 0.3802], ["Ga", 0.5, 0.5, 0.3802], ["Ga", 0.6667, 0.8333, 0.3802], ["Ga", 0.5, 0.0, 0.3802], ["Ga", 0.6667, 0.3333, 0.3802], ["Ga", 0.8333, 0.6667, 0.3802], ["Ga", 0.8333, 0.1667, 0.3802], ["N", 0.1667, 0.6667, 0.3664], ["N", 0.3333, 1.0, 0.3664], ["N", 0.1667, 0.1667, 0.3664], ["N", 0.3333, 0.5, 0.3664], ["N", 0.5, 0.8333, 0.3664], ["N", 0.5, 0.3333, 0.3664], ["N", 0.6667, 0.6667, 0.3664], ["N", 0.8333, 1.0, 0.3664], ["N", 0.6667, 0.1667, 0.3664], ["N", 0.8333, 0.5, 0.3664], ["N", 0.0, 0.8333, 0.3664], ["N", 1.0, 0.3333, 0.3664], ["H", 0.3333, 1.0, 0.3445], ["H", 0.1667, 0.1667, 0.3445], ["H", 0.3333, 0.5, 0.3445], ["H", 0.5, 0.8333, 0.3445], ["H", 0.6667, 0.6667, 0.3445], ["H", 0.6667, 0.1667, 0.3445], ["H", 0.8333, 0.5, 0.3445], ["H", 0.0, 0.8333, 0.3445], ["H", 1.0, 0.3333, 0.3445], ["Ga", 0.9947, 0.4982, 0.0019], ["Ga", 0.1605, 0.8366, 0.0008], ["Ga", 0.992, 0.9992, 0.0003], ["Ga", 0.1615, 0.3342, 0.9995], ["Ga", 0.3297, 0.6668, 0.0012], ["Ga", 0.3258, 0.1655, 0.0002], ["Ga", 0.4961, 0.506, 0.0008], ["Ga", 0.6596, 0.8331, 0.0001], ["Ga", 0.4928, 0.995, 0.9969], ["Ga", 0.6609, 0.3322, 0.0072], ["Ga", 0.825, 0.6668, 0.9972], ["Ga", 0.8298, 0.1657, 0.0002], ["N", 0.1617, 0.6687, 0.0141], ["N", 0.331, 0.0015, 0.0131], ["N", 0.1599, 0.1655, 0.0138], ["N", 0.3277, 0.5, 0.0146], ["N", 0.4953, 0.8344, 0.0142], ["N", 0.4943, 0.3346, 0.0137], ["N", 0.6638, 0.6688, 0.0138], ["N", 0.8262, 0.9986, 0.0144], ["N", 0.6594, 0.1635, 0.0129], ["N", 0.8273, 0.5017, 0.0135], ["N", 0.9913, 0.8306, 0.0135], ["N", 0.9951, 0.332, 0.0143], ["Ga", 0.1669, 0.6676, 0.056], ["Ga", 0.3337, 0.0, 0.0554], ["Ga", 0.1653, 0.1664, 0.0557], ["Ga", 0.3323, 0.5, 0.0561], ["Ga", 0.4998, 0.8337, 0.0558], ["Ga", 0.4975, 0.3335, 0.0566], ["Ga", 0.6671, 0.6676, 0.0557], ["Ga", 0.8326, 0.9994, 0.056], ["Ga", 0.6656, 0.1639, 0.0561], ["Ga", 0.8343, 0.5025, 0.0565], ["Ga", 0.9986, 0.8329, 0.0556], ["Ga", 0.9999, 0.3328, 0.056], ["N", 0.0, 0.5, 0.0697], ["N", 0.1667, 0.8333, 0.0697], ["N", 0.0, 0.0, 0.0697], ["N", 0.1667, 0.3333, 0.0697], ["N", 0.3333, 0.6667, 0.0697], ["N", 0.3333, 0.1667, 0.0697], ["N", 0.5, 0.5, 0.0697], ["N", 0.6667, 0.8333, 0.0697], ["N", 0.5, 0.0, 0.0697], ["N", 0.6667, 0.3333, 0.0697], ["N", 0.8333, 0.6667, 0.0697], ["N", 0.8333, 0.1667, 0.0697], ["Ga", 0.0, 0.5, 0.1118], ["Ga", 0.1667, 0.8333, 0.1118], ["Ga", 0.0, 0.0, 0.1118], ["Ga", 0.1667, 0.3333, 0.1118], ["Ga", 0.3333, 0.6667, 0.1118], ["Ga", 0.3333, 0.1667, 0.1118], ["Ga", 0.5, 0.5, 0.1118], ["Ga", 0.6667, 0.8333, 0.1118], ["Ga", 0.5, 0.0, 0.1118], ["Ga", 0.6667, 0.3333, 0.1118], ["Ga", 0.8333, 0.6667, 0.1118], ["Ga", 0.8333, 0.1667, 0.1118], ["N", 0.1667, 0.6667, 0.1255], ["N", 0.3333, 1.0, 0.1255], ["N", 0.1667, 0.1667, 0.1255], ["N", 0.3333, 0.5, 0.1255], ["N", 0.5, 0.8333, 0.1255], ["N", 0.5, 0.3333, 0.1255], ["N", 0.6667, 0.6667, 0.1255], ["N", 0.8333, 1.0, 0.1255], ["N", 0.6667, 0.1667, 0.1255], ["N", 0.8333, 0.5, 0.1255], ["N", 0.0, 0.8333, 0.1255], ["N", 1.0, 0.3333, 0.1255], ["Ga", 0.1667, 0.6667, 0.1676], ["Ga", 0.3333, 1.0, 0.1676], ["Ga", 0.1667, 0.1667, 0.1676], ["Ga", 0.3333, 0.5, 0.1676], ["Ga", 0.5, 0.8333, 0.1676], ["Ga", 0.5, 0.3333, 0.1676], ["Ga", 0.6667, 0.6667, 0.1676], ["Ga", 0.8333, 1.0, 0.1676], ["Ga", 0.6667, 0.1667, 0.1676], ["Ga", 0.8333, 0.5, 0.1676], ["Ga", 0.0, 0.8333, 0.1676], ["Ga", 1.0, 0.3333, 0.1676], ["N", 0.0, 0.5, 0.1814], ["N", 0.1667, 0.8333, 0.1814], ["N", 0.0, 0.0, 0.1814], ["N", 0.1667, 0.3333, 0.1814], ["N", 0.3333, 0.6667, 0.1814], ["N", 0.3333, 0.1667, 0.1814], ["N", 0.5, 0.5, 0.1814], ["N", 0.6667, 0.8333, 0.1814], ["N", 0.5, 0.0, 0.1814], ["N", 0.6667, 0.3333, 0.1814], ["N", 0.8333, 0.6667, 0.1814], ["N", 0.8333, 0.1667, 0.1814], ["Ga", 0.0, 0.5, 0.2235], ["Ga", 0.1667, 0.8333, 0.2235], ["Ga", 0.0, 0.0, 0.2235], ["Ga", 0.1667, 0.3333, 0.2235], ["Ga", 0.3333, 0.6667, 0.2235], ["Ga", 0.3333, 0.1667, 0.2235], ["Ga", 0.5, 0.5, 0.2235], ["Ga", 0.6667, 0.8333, 0.2235], ["Ga", 0.5, 0.0, 0.2235], ["Ga", 0.6667, 0.3333, 0.2235], ["Ga", 0.8333, 0.6667, 0.2235], ["Ga", 0.8333, 0.1667, 0.2235], ["N", 0.1667, 0.6667, 0.2373], ["N", 0.3333, 1.0, 0.2373], ["N", 0.1667, 0.1667, 0.2373], ["N", 0.3333, 0.5, 0.2373], ["N", 0.5, 0.8333, 0.2373], ["N", 0.5, 0.3333, 0.2373], ["N", 0.6667, 0.6667, 0.2373], ["N", 0.8333, 1.0, 0.2373], ["N", 0.6667, 0.1667, 0.2373], ["N", 0.8333, 0.5, 0.2373], ["N", 0.0, 0.8333, 0.2373], ["N", 1.0, 0.3333, 0.2373], ["H", 0.3333, 1.0, 0.2593], ["H", 0.1667, 0.1667, 0.2593], ["H", 0.3333, 0.5, 0.2593], ["H", 0.5, 0.8333, 0.2593], ["H", 0.6667, 0.6667, 0.2593], ["H", 0.6667, 0.1667, 0.2593], ["H", 0.8333, 0.5, 0.2593], ["H", 0.0, 0.8333, 0.2593], ["H", 1.0, 0.3333, 0.2593], ["Hf", 0.7594, 0.5075, 0.78], ["O", 0.5686, 0.0562, 0.8509], ["O", 0.1963, 0.1347, 0.8475], ["O", 0.5052, 0.4718, 0.6438], ["Ca", 0.4074, 0.4139, 0.7346], ["Hf", 0.1384, 0.6975, 0.8786], ["O", 0.2124, 0.8724, 0.8579], ["O", 0.4894, 0.518, 0.9617], ["Hf", 0.7891, 0.5888, 0.8458], ["O", 0.1695, 0.3334, 0.6429], ["O", 0.7588, 0.2698, 0.8963], ["O", 0.406, 0.6468, 0.7983], ["O", 0.4792, 0.3027, 0.7047], ["O", 0.9476, 0.1059, 0.7986], ["Ca", 0.3328, 0.0211, 0.9302], ["O", 0.8759, 0.0359, 0.8569], ["O", 0.3351, 0.4623, 0.6882], ["O", 0.0226, 0.3399, 0.6901], ["O", 0.3274, 0.1548, 0.6439], ["Hf", 0.1478, 0.6621, 0.9421], ["O", 0.323, 0.6839, 0.9616], ["O", 0.2432, 0.3071, 0.9021], ["O", 0.6427, 0.5657, 0.7515], ["O", 0.9199, 0.6592, 0.7561], ["O", 0.6139, 0.3519, 0.8486], ["O", 0.3196, 0.7915, 0.7597], ["O", 0.2616, 0.3712, 0.7711], ["Ca", 0.166, 0.9784, 0.6751], ["O", 0.7228, 0.2151, 0.7034], ["Ca", 0.8394, 0.9744, 0.7394], ["Hf", 0.9821, 0.8441, 0.932], ["O", 0.4876, 0.6489, 0.9127], ["O", 0.9636, 0.822, 0.7024], ["O", 0.6466, 0.9663, 0.9079], ["Hf", 0.4803, 0.8181, 0.9318], ["O", 0.5814, 0.3161, 0.7829], ["O", 0.0009, 0.0007, 0.6444], ["Hf", 0.8093, 0.9972, 0.9363], ["O", 0.6473, 0.8355, 0.8173], ["O", 0.9113, 0.2009, 0.7453], ["O", 0.9259, 0.1442, 0.9069], ["O", 0.3248, 0.1786, 0.9607], ["O", 0.543, 0.9086, 0.6913], ["Hf", 0.3499, 0.8442, 0.6681], ["Ca", 0.1654, 0.2603, 0.8116], ["Ca", 0.5129, 0.6545, 0.6682], ["O", 0.8977, 0.7901, 0.8414], ["O", 0.0364, 0.5086, 0.644], ["Ca", 0.5741, 0.2139, 0.7374], ["O", 0.1772, 0.1767, 0.69], ["O", 0.8599, 0.5117, 0.706], ["O", 0.4328, 0.1556, 0.8905], ["O", 0.8068, 0.6641, 0.9574], ["O", 0.8472, 0.1555, 0.6429], ["O", 0.6762, 0.5891, 0.8095], ["Hf", 0.8477, 0.9141, 0.819], ["O", 0.8107, 0.3607, 0.7605], ["Hf", 0.9165, 0.3671, 0.7241], ["Hf", 0.0173, 0.1709, 0.6697], ["Hf", 0.375, 0.3125, 0.6712], ["O", 0.6118, 0.8643, 0.755], ["Hf", 0.7425, 0.104, 0.8719], ["O", 0.4133, 0.613, 0.7418], ["O", 0.0287, 0.709, 0.9137], ["O", 0.6595, 0.1066, 0.7884], ["O", 0.8162, 0.8352, 0.7778], ["O", 0.3009, 0.9219, 0.7017], ["O", 0.8563, 0.4925, 0.815], ["O", 0.6902, 0.7059, 0.6975], ["O", 0.8459, 0.6878, 0.6444], ["Hf", 0.8318, 0.8373, 0.668], ["Ca", 0.833, 0.4869, 0.659], ["O", 0.5406, 0.3936, 0.9242], ["Hf", 0.81, 0.6486, 0.7214], ["Ca", 0.4726, 0.8839, 0.8048], ["Hf", 0.611, 0.2172, 0.8169], ["O", 0.1766, 0.3438, 0.9604], ["O", 0.9952, 0.5025, 0.9626], ["Hf", 0.6787, 0.1087, 0.667], ["O", 0.1974, 0.8383, 0.6437], ["O", 0.7055, 0.5573, 0.8875], ["Ca", 0.9631, 0.3362, 0.9298], ["O", 0.8188, 0.2469, 0.8339], ["O", 0.3122, 0.8089, 0.9114], ["Hf", 0.6435, 0.6145, 0.9266], ["O", 0.144, 0.838, 0.9606], ["O", 0.4793, 0.9763, 0.9577], ["O", 0.1981, 0.6022, 0.8501], ["O", 0.136, 0.5397, 0.9087], ["Hf", 0.2444, 0.5374, 0.7709], ["O", 0.5054, 0.9906, 0.6419], ["O", 0.1033, 0.006, 0.9065], ["Hf", 0.4469, 0.798, 0.7295], ["Hf", 0.3305, 0.067, 0.8534], ["Hf", 0.8682, 0.2254, 0.7853], ["Hf", 0.6028, 0.7004, 0.781], ["Hf", 0.075, 0.1448, 0.8801], ["O", 0.3387, 0.6666, 0.643], ["Hf", 0.0044, 0.4363, 0.8389], ["O", 0.9453, 0.5542, 0.8645], ["O", 0.0899, 0.3226, 0.8568], ["O", 0.9604, 0.9774, 0.961], ["Hf", 0.1865, 0.5016, 0.6693], ["O", 0.6756, 0.2738, 0.6448], ["O", 0.6423, 0.8374, 0.96], ["Ca", 0.1308, 0.7368, 0.7308], ["O", 0.0967, 0.5167, 0.7411], ["O", 0.2721, 0.6733, 0.6961], ["O", 0.6824, 0.8288, 0.6425], ["O", 0.8038, 0.8205, 0.9159], ["Ca", 0.2899, 0.5095, 0.8805], ["O", 0.4064, 0.081, 0.8147], ["O", 0.8296, 0.1548, 0.9612], ["Hf", 0.6196, 0.334, 0.891], ["O", 0.8544, 0.0149, 0.6903], ["O", 0.0612, 0.409, 0.7992], ["Hf", 0.3358, 0.3413, 0.9404]]}, "structure_after_r2scan": {"lattice_angstrom": [[9.567, 5.524, 0.0], [-9.567, 5.524, 0.0], [0.0, 0.0, 46.475]], "sites_fractional": [["Ga", 0.0086, 0.5027, 0.6044], ["Ga", 0.1723, 0.8351, 0.605], ["Ga", 0.0057, 0.0022, 0.6039], ["Ga", 0.1711, 0.3354, 0.603], ["Ga", 0.337, 0.6679, 0.6031], ["Ga", 0.3364, 0.1653, 0.6047], ["Ga", 0.5058, 0.4975, 0.604], ["Ga", 0.6717, 0.8343, 0.6027], ["Ga", 0.5032, 0.9995, 0.6019], ["Ga", 0.6664, 0.3189, 0.6059], ["Ga", 0.837, 0.6707, 0.6043], ["Ga", 0.8396, 0.1673, 0.602], ["N", 0.1713, 0.6697, 0.5898], ["N", 0.3368, 0.0007, 0.5897], ["N", 0.1706, 0.1681, 0.59], ["N", 0.3388, 0.5014, 0.5901], ["N", 0.5038, 0.8325, 0.5895], ["N", 0.5059, 0.3299, 0.5907], ["N", 0.6696, 0.6657, 0.5897], ["N", 0.8394, 0.0002, 0.5893], ["N", 0.6713, 0.1622, 0.5887], ["N", 0.8342, 0.4974, 0.5928], ["N", 0.0059, 0.8354, 0.5906], ["N", 0.0047, 0.3358, 0.5895], ["Ga", 0.1672, 0.6675, 0.548], ["Ga", 0.3332, 0.0002, 0.548], ["Ga", 0.1672, 0.1668, 0.5481], ["Ga", 0.3343, 0.5003, 0.5481], ["Ga", 0.5004, 0.8331, 0.5477], ["Ga", 0.501, 0.3326, 0.5486], ["Ga", 0.6669, 0.6662, 0.548], ["Ga", 0.8343, 1.0, 0.5477], ["Ga", 0.6672, 0.1666, 0.5474], ["Ga", 0.8329, 0.4992, 0.5493], ["Ga", 0.0011, 0.8338, 0.5484], ["Ga", 0.0008, 0.3341, 0.5477], ["N", 0.0, 0.5, 0.5341], ["N", 0.1667, 0.8333, 0.5341], ["N", 0.0, 0.0, 0.5341], ["N", 0.1667, 0.3333, 0.5341], ["N", 0.3333, 0.6667, 0.5341], ["N", 0.3333, 0.1667, 0.5341], ["N", 0.5, 0.5, 0.5341], ["N", 0.6667, 0.8333, 0.5341], ["N", 0.5, 0.0, 0.5341], ["N", 0.6667, 0.3333, 0.5341], ["N", 0.8333, 0.6667, 0.5341], ["N", 0.8333, 0.1667, 0.5341], ["Ga", 0.0, 0.5, 0.4919], ["Ga", 0.1667, 0.8333, 0.4919], ["Ga", 0.0, 0.0, 0.4919], ["Ga", 0.1667, 0.3333, 0.4919], ["Ga", 0.3333, 0.6667, 0.4919], ["Ga", 0.3333, 0.1667, 0.4919], ["Ga", 0.5, 0.5, 0.4919], ["Ga", 0.6667, 0.8333, 0.4919], ["Ga", 0.5, 0.0, 0.4919], ["Ga", 0.6667, 0.3333, 0.4919], ["Ga", 0.8333, 0.6667, 0.4919], ["Ga", 0.8333, 0.1667, 0.4919], ["N", 0.1667, 0.6667, 0.4782], ["N", 0.3333, 1.0, 0.4782], ["N", 0.1667, 0.1667, 0.4782], ["N", 0.3333, 0.5, 0.4782], ["N", 0.5, 0.8333, 0.4782], ["N", 0.5, 0.3333, 0.4782], ["N", 0.6667, 0.6667, 0.4782], ["N", 0.8333, 1.0, 0.4782], ["N", 0.6667, 0.1667, 0.4782], ["N", 0.8333, 0.5, 0.4782], ["N", 0.0, 0.8333, 0.4782], ["N", 1.0, 0.3333, 0.4782], ["Ga", 0.1667, 0.6667, 0.4361], ["Ga", 0.3333, 1.0, 0.4361], ["Ga", 0.1667, 0.1667, 0.4361], ["Ga", 0.3333, 0.5, 0.4361], ["Ga", 0.5, 0.8333, 0.4361], ["Ga", 0.5, 0.3333, 0.4361], ["Ga", 0.6667, 0.6667, 0.4361], ["Ga", 0.8333, 1.0, 0.4361], ["Ga", 0.6667, 0.1667, 0.4361], ["Ga", 0.8333, 0.5, 0.4361], ["Ga", 0.0, 0.8333, 0.4361], ["Ga", 1.0, 0.3333, 0.4361], ["N", 0.0, 0.5, 0.4223], ["N", 0.1667, 0.8333, 0.4223], ["N", 0.0, 0.0, 0.4223], ["N", 0.1667, 0.3333, 0.4223], ["N", 0.3333, 0.6667, 0.4223], ["N", 0.3333, 0.1667, 0.4223], ["N", 0.5, 0.5, 0.4223], ["N", 0.6667, 0.8333, 0.4223], ["N", 0.5, 0.0, 0.4223], ["N", 0.6667, 0.3333, 0.4223], ["N", 0.8333, 0.6667, 0.4223], ["N", 0.8333, 0.1667, 0.4223], ["Ga", 0.0, 0.5, 0.3802], ["Ga", 0.1667, 0.8333, 0.3802], ["Ga", 0.0, 0.0, 0.3802], ["Ga", 0.1667, 0.3333, 0.3802], ["Ga", 0.3333, 0.6667, 0.3802], ["Ga", 0.3333, 0.1667, 0.3802], ["Ga", 0.5, 0.5, 0.3802], ["Ga", 0.6667, 0.8333, 0.3802], ["Ga", 0.5, 0.0, 0.3802], ["Ga", 0.6667, 0.3333, 0.3802], ["Ga", 0.8333, 0.6667, 0.3802], ["Ga", 0.8333, 0.1667, 0.3802], ["N", 0.1667, 0.6667, 0.3664], ["N", 0.3333, 1.0, 0.3664], ["N", 0.1667, 0.1667, 0.3664], ["N", 0.3333, 0.5, 0.3664], ["N", 0.5, 0.8333, 0.3664], ["N", 0.5, 0.3333, 0.3664], ["N", 0.6667, 0.6667, 0.3664], ["N", 0.8333, 1.0, 0.3664], ["N", 0.6667, 0.1667, 0.3664], ["N", 0.8333, 0.5, 0.3664], ["N", 0.0, 0.8333, 0.3664], ["N", 1.0, 0.3333, 0.3664], ["H", 0.3333, 1.0, 0.3445], ["H", 0.1667, 0.1667, 0.3445], ["H", 0.3333, 0.5, 0.3445], ["H", 0.5, 0.8333, 0.3445], ["H", 0.6667, 0.6667, 0.3445], ["H", 0.6667, 0.1667, 0.3445], ["H", 0.8333, 0.5, 0.3445], ["H", 0.0, 0.8333, 0.3445], ["H", 1.0, 0.3333, 0.3445], ["Ga", 0.9969, 0.4992, 0.0012], ["Ga", 0.1615, 0.8354, 0.0003], ["Ga", 0.994, 0.9996, 0.0], ["Ga", 0.1643, 0.3347, 0.9995], ["Ga", 0.3311, 0.6673, 0.0004], ["Ga", 0.3275, 0.1654, 0.0003], ["Ga", 0.4984, 0.5078, 0.0006], ["Ga", 0.6622, 0.8347, 0.9995], ["Ga", 0.4944, 0.9957, 0.997], ["Ga", 0.6623, 0.3332, 0.0068], ["Ga", 0.8271, 0.6676, 0.9971], ["Ga", 0.8316, 0.1663, 0.9996], ["N", 0.1635, 0.6687, 0.0139], ["N", 0.3316, 0.0007, 0.0131], ["N", 0.1616, 0.1654, 0.0138], ["N", 0.3301, 0.5017, 0.0145], ["N", 0.4971, 0.8345, 0.0139], ["N", 0.4958, 0.3358, 0.0137], ["N", 0.6662, 0.6705, 0.0137], ["N", 0.8283, 0.9997, 0.0142], ["N", 0.6614, 0.1646, 0.0128], ["N", 0.8293, 0.5024, 0.0134], ["N", 0.9932, 0.8312, 0.0134], ["N", 0.9969, 0.3327, 0.014], ["Ga", 0.1672, 0.6676, 0.0558], ["Ga", 0.3335, 0.9998, 0.0553], ["Ga", 0.1654, 0.1664, 0.0556], ["Ga", 0.3325, 0.5004, 0.0559], ["Ga", 0.4999, 0.8335, 0.0555], ["Ga", 0.4977, 0.3338, 0.0565], ["Ga", 0.6674, 0.668, 0.0555], ["Ga", 0.8327, 0.9994, 0.0557], ["Ga", 0.6658, 0.164, 0.0559], ["Ga", 0.8346, 0.5027, 0.0562], ["Ga", 0.9989, 0.833, 0.0553], ["Ga", 0.0001, 0.3329, 0.0557], ["N", 0.0, 0.5, 0.0697], ["N", 0.1667, 0.8333, 0.0697], ["N", 0.0, 0.0, 0.0697], ["N", 0.1667, 0.3333, 0.0697], ["N", 0.3333, 0.6667, 0.0697], ["N", 0.3333, 0.1667, 0.0697], ["N", 0.5, 0.5, 0.0697], ["N", 0.6667, 0.8333, 0.0697], ["N", 0.5, 0.0, 0.0697], ["N", 0.6667, 0.3333, 0.0697], ["N", 0.8333, 0.6667, 0.0697], ["N", 0.8333, 0.1667, 0.0697], ["Ga", 0.0, 0.5, 0.1118], ["Ga", 0.1667, 0.8333, 0.1118], ["Ga", 0.0, 0.0, 0.1118], ["Ga", 0.1667, 0.3333, 0.1118], ["Ga", 0.3333, 0.6667, 0.1118], ["Ga", 0.3333, 0.1667, 0.1118], ["Ga", 0.5, 0.5, 0.1118], ["Ga", 0.6667, 0.8333, 0.1118], ["Ga", 0.5, 0.0, 0.1118], ["Ga", 0.6667, 0.3333, 0.1118], ["Ga", 0.8333, 0.6667, 0.1118], ["Ga", 0.8333, 0.1667, 0.1118], ["N", 0.1667, 0.6667, 0.1255], ["N", 0.3333, 1.0, 0.1255], ["N", 0.1667, 0.1667, 0.1255], ["N", 0.3333, 0.5, 0.1255], ["N", 0.5, 0.8333, 0.1255], ["N", 0.5, 0.3333, 0.1255], ["N", 0.6667, 0.6667, 0.1255], ["N", 0.8333, 1.0, 0.1255], ["N", 0.6667, 0.1667, 0.1255], ["N", 0.8333, 0.5, 0.1255], ["N", 0.0, 0.8333, 0.1255], ["N", 1.0, 0.3333, 0.1255], ["Ga", 0.1667, 0.6667, 0.1676], ["Ga", 0.3333, 1.0, 0.1676], ["Ga", 0.1667, 0.1667, 0.1676], ["Ga", 0.3333, 0.5, 0.1676], ["Ga", 0.5, 0.8333, 0.1676], ["Ga", 0.5, 0.3333, 0.1676], ["Ga", 0.6667, 0.6667, 0.1676], ["Ga", 0.8333, 1.0, 0.1676], ["Ga", 0.6667, 0.1667, 0.1676], ["Ga", 0.8333, 0.5, 0.1676], ["Ga", 0.0, 0.8333, 0.1676], ["Ga", 1.0, 0.3333, 0.1676], ["N", 0.0, 0.5, 0.1814], ["N", 0.1667, 0.8333, 0.1814], ["N", 0.0, 0.0, 0.1814], ["N", 0.1667, 0.3333, 0.1814], ["N", 0.3333, 0.6667, 0.1814], ["N", 0.3333, 0.1667, 0.1814], ["N", 0.5, 0.5, 0.1814], ["N", 0.6667, 0.8333, 0.1814], ["N", 0.5, 0.0, 0.1814], ["N", 0.6667, 0.3333, 0.1814], ["N", 0.8333, 0.6667, 0.1814], ["N", 0.8333, 0.1667, 0.1814], ["Ga", 0.0, 0.5, 0.2235], ["Ga", 0.1667, 0.8333, 0.2235], ["Ga", 0.0, 0.0, 0.2235], ["Ga", 0.1667, 0.3333, 0.2235], ["Ga", 0.3333, 0.6667, 0.2235], ["Ga", 0.3333, 0.1667, 0.2235], ["Ga", 0.5, 0.5, 0.2235], ["Ga", 0.6667, 0.8333, 0.2235], ["Ga", 0.5, 0.0, 0.2235], ["Ga", 0.6667, 0.3333, 0.2235], ["Ga", 0.8333, 0.6667, 0.2235], ["Ga", 0.8333, 0.1667, 0.2235], ["N", 0.1667, 0.6667, 0.2373], ["N", 0.3333, 1.0, 0.2373], ["N", 0.1667, 0.1667, 0.2373], ["N", 0.3333, 0.5, 0.2373], ["N", 0.5, 0.8333, 0.2373], ["N", 0.5, 0.3333, 0.2373], ["N", 0.6667, 0.6667, 0.2373], ["N", 0.8333, 1.0, 0.2373], ["N", 0.6667, 0.1667, 0.2373], ["N", 0.8333, 0.5, 0.2373], ["N", 0.0, 0.8333, 0.2373], ["N", 1.0, 0.3333, 0.2373], ["H", 0.3333, 1.0, 0.2593], ["H", 0.1667, 0.1667, 0.2593], ["H", 0.3333, 0.5, 0.2593], ["H", 0.5, 0.8333, 0.2593], ["H", 0.6667, 0.6667, 0.2593], ["H", 0.6667, 0.1667, 0.2593], ["H", 0.8333, 0.5, 0.2593], ["H", 0.0, 0.8333, 0.2593], ["H", 1.0, 0.3333, 0.2593], ["Hf", 0.7478, 0.5072, 0.7788], ["O", 0.577, 0.0596, 0.8502], ["O", 0.2118, 0.1452, 0.8478], ["O", 0.503, 0.4864, 0.6433], ["Ca", 0.4126, 0.4335, 0.7342], ["Hf", 0.1568, 0.7182, 0.8764], ["O", 0.2439, 0.8931, 0.8565], ["O", 0.4957, 0.5216, 0.9615], ["Hf", 0.7994, 0.6071, 0.8449], ["O", 0.1694, 0.3408, 0.6431], ["O", 0.7619, 0.2779, 0.8945], ["O", 0.4178, 0.666, 0.7965], ["O", 0.4749, 0.3205, 0.7023], ["O", 0.9729, 0.1284, 0.7998], ["Ca", 0.3312, 0.0167, 0.9305], ["O", 0.8897, 0.0461, 0.8573], ["O", 0.3303, 0.4782, 0.6875], ["O", 0.0153, 0.3479, 0.69], ["O", 0.3273, 0.1672, 0.6437], ["Hf", 0.1507, 0.6595, 0.9402], ["O", 0.3254, 0.6847, 0.9609], ["O", 0.2565, 0.3111, 0.9025], ["O", 0.6428, 0.5838, 0.7518], ["O", 0.9159, 0.665, 0.7574], ["O", 0.5557, 0.3086, 0.849], ["O", 0.311, 0.7922, 0.7602], ["O", 0.2681, 0.3906, 0.7706], ["Ca", 0.1751, 0.9954, 0.6769], ["O", 0.715, 0.2128, 0.7036], ["Ca", 0.8367, 0.9863, 0.7379], ["Hf", 0.9864, 0.8441, 0.9319], ["O", 0.4955, 0.6553, 0.9129], ["O", 0.9698, 0.8328, 0.7025], ["O", 0.6548, 0.9716, 0.9078], ["Hf", 0.4895, 0.8256, 0.9317], ["O", 0.5751, 0.3144, 0.7769], ["O", 0.0054, 0.0091, 0.6448], ["Hf", 0.8191, 0.003, 0.9352], ["O", 0.6643, 0.8548, 0.8184], ["O", 0.9136, 0.2091, 0.7462], ["O", 0.9375, 0.1539, 0.9071], ["O", 0.3325, 0.1786, 0.9609], ["O", 0.5408, 0.898, 0.69], ["Hf", 0.3525, 0.8568, 0.6683], ["Ca", 0.1923, 0.2799, 0.8117], ["Ca", 0.5149, 0.6717, 0.6693], ["O", 0.9153, 0.8049, 0.839], ["O", 0.0318, 0.5153, 0.6437], ["Ca", 0.5328, 0.1943, 0.7295], ["O", 0.1743, 0.1871, 0.6905], ["O", 0.8501, 0.515, 0.7076], ["O", 0.4362, 0.1506, 0.8937], ["O", 0.8109, 0.6654, 0.9573], ["O", 0.8506, 0.1614, 0.6418], ["O", 0.6792, 0.604, 0.8095], ["Hf", 0.8667, 0.9354, 0.8185], ["O", 0.8287, 0.3765, 0.7644], ["Hf", 0.9098, 0.3703, 0.7257], ["Hf", 0.016, 0.1815, 0.6699], ["Hf", 0.3665, 0.3284, 0.6696], ["O", 0.6121, 0.8725, 0.7541], ["Hf", 0.7502, 0.1117, 0.8705], ["O", 0.398, 0.623, 0.7373], ["O", 0.0392, 0.7176, 0.9117], ["O", 0.6773, 0.1153, 0.791], ["O", 0.8278, 0.8581, 0.7773], ["O", 0.3362, 0.9595, 0.7032], ["O", 0.7953, 0.4566, 0.8171], ["O", 0.6956, 0.7134, 0.6966], ["O", 0.8467, 0.692, 0.6439], ["Hf", 0.8367, 0.8432, 0.6672], ["Ca", 0.8282, 0.4893, 0.6603], ["O", 0.5483, 0.4003, 0.9237], ["Hf", 0.8128, 0.6618, 0.7221], ["Ca", 0.4797, 0.8989, 0.8087], ["Hf", 0.6194, 0.2337, 0.8135], ["O", 0.1859, 0.3443, 0.9609], ["O", 0.9976, 0.5049, 0.9621], ["Hf", 0.6842, 0.1071, 0.6672], ["O", 0.201, 0.8534, 0.6443], ["O", 0.7044, 0.5563, 0.8844], ["Ca", 0.9455, 0.3376, 0.9281], ["O", 0.8388, 0.2595, 0.8359], ["O", 0.3186, 0.8071, 0.9107], ["Hf", 0.6478, 0.6182, 0.9263], ["O", 0.1442, 0.8343, 0.9603], ["O", 0.4829, 0.9782, 0.9579], ["O", 0.2204, 0.6151, 0.8515], ["O", 0.1283, 0.535, 0.9074], ["Hf", 0.2485, 0.5566, 0.77], ["O", 0.5116, 0.9959, 0.6417], ["O", 0.1062, 0.0093, 0.9073], ["Hf", 0.4468, 0.8135, 0.73], ["Hf", 0.3604, 0.0936, 0.8523], ["Hf", 0.8827, 0.2402, 0.7869], ["Hf", 0.6162, 0.7213, 0.7832], ["Hf", 0.0884, 0.1509, 0.8804], ["O", 0.3371, 0.6769, 0.6435], ["Hf", 0.0264, 0.4428, 0.8411], ["O", 0.968, 0.5822, 0.858], ["O", 0.1123, 0.3335, 0.8572], ["O", 0.965, 0.979, 0.9608], ["Hf", 0.1808, 0.5153, 0.6704], ["O", 0.6815, 0.2767, 0.6445], ["O", 0.6497, 0.8407, 0.9596], ["Ca", 0.1261, 0.7419, 0.7322], ["O", 0.093, 0.5226, 0.7408], ["O", 0.2486, 0.6879, 0.6955], ["O", 0.6875, 0.8367, 0.642], ["O", 0.8089, 0.821, 0.9152], ["Ca", 0.3009, 0.5172, 0.8828], ["O", 0.4175, 0.0863, 0.812], ["O", 0.8304, 0.1557, 0.9607], ["Hf", 0.6138, 0.3313, 0.8901], ["O", 0.8464, 0.0235, 0.6887], ["O", 0.0732, 0.4314, 0.8006], ["Hf", 0.343, 0.3414, 0.9408]]}, "definitions": "The barrier for holes is the channel's valence edge less the insulator's, and that for electrons is the insulator's conduction edge less the channel's. By our own rule, the glass's valence edge passes over one filled level for every 20 anions, which in oxides usually puts it 0.2 to 0.7 eV under the highest, and with nitrogen can put it further. Its conduction edge passes over up to as many empty levels that are spread over fewer than ten atoms.", "run_times": ["r²SCAN and HSE06 on the channel's crystal (4 atoms): 11 s on 16 vCPUs (Intel Xeon).", "melt, quench and vibrations of the glass with PET-MAD, 6 runs (100 atoms): 1,491 to 6,026 s each on 4 vCPUs (AMD EPYC).", "r²SCAN relaxation of the glass in the DFT code, 6 runs (100 atoms): 121 to 696 s each on 16 vCPUs (AMD EPYC).", "levels of the glass in the DFT code, once with HSE06 and twice with dielectric-dependent PBE0, 6 runs (100 atoms): 595 to 1,280 s each on 16 vCPUs (AMD EPYC, Intel Xeon).", "melt and quench of the insulator on the channel with PET-MAD, 10 runs (285 atoms): 694 to 2,800 s each on 16 vCPUs (AMD EPYC, Intel Xeon).", "r²SCAN relaxation of the stack in the DFT code, 10 runs (375 atoms): 449 to 1,456 s each on 16 vCPUs (AMD EPYC, Intel Xeon)."]}